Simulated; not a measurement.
{"material": "amorphous Hf₅₁Al₄₉ oxynitride with 34% N", "nominal_atomic_percent": {"Al": 19.6, "Hf": 20.4, "N": 20.4, "O": 39.6}, "how_its_cells_were_made": "The learned potential PET-MAD-S 1.6 cooled 6 melts of about 100 atoms (starting temperature 4100 to 4500 K) at 91 to 300 K/ps, with its pressure corrected to DFT's, to 45% of their starting temperature, and then to 300 K in a few ps. VASP, in r²SCAN+rVV10 without spin, then relaxed each glass's atoms and volume at 0 K. Springs kept the hot anions from pairing. So fast a quench leaves more disorder than a real glass has, and the composition may really crystallise or unmix.", "cell": "Number 4 of 6. One cell's values scatter about the glass's.", "atoms_in_the_cell": {"Al": 19, "Hf": 21, "N": 21, "O": 39}, "structure": {"method": "A learned potential's quench, last relaxed in r²SCAN+rVV10 by our DFT code.", "cubic_cell_side_angstrom": 10.653, "positions_angstrom": {"Al": [[3.13, 6.57, 7.21], [2.34, 3.36, 8.66], [2.91, 6.52, 10.14], [2.87, 9.57, 6.25], [6.63, 8.38, 4.21], [5.47, 2.43, 3.82], [1.76, 3.47, 1.19], [3.59, 7.42, 4.59], [10.06, 3.22, 6.45], [2.16, 0.27, 0.77], [5.37, 10.45, 10.37], [3.47, 9.25, 9.11], [10.35, 2.83, 9.35], [7.55, 2.18, 1.8], [6.71, 3.13, 6.49], [6.95, 9.78, 2.04], [5.03, 0.04, 4.33], [4.08, 5.67, 2.19], [3.96, 8.67, 1.79]], "Hf": [[10.06, 10.04, 1.67], [5.97, 8.81, 7.03], [8.6, 5.75, 8.13], [9.23, 7.07, 3.46], [1.8, 1.55, 3.64], [8.82, 1.32, 4.51], [10.27, 4.05, 3.09], [5.39, 5.7, 8.74], [5.82, 5.7, 4.66], [0.46, 6.42, 6.06], [10.51, 6.55, 0.71], [9.13, 8.97, 6.54], [9.73, 10.44, 9.19], [1.16, 0.97, 6.81], [7.5, 8.06, 9.84], [4.53, 2.77, 0.41], [4.39, 1.0, 7.65], [1.14, 9.14, 3.87], [7.32, 5.31, 0.94], [3.34, 4.11, 5.49], [7.39, 2.73, 9.33]], "N": [[10.58, 8.09, 2.19], [6.88, 7.08, 7.99], [0.64, 2.74, 7.78], [5.43, 9.46, 3.01], [4.6, 10.26, 6.05], [8.74, 6.4, 10.18], [2.34, 7.77, 5.95], [3.64, 9.9, 0.29], [5.55, 3.66, 5.16], [5.2, 9.97, 8.65], [1.35, 10.52, 2.37], [1.84, 10.65, 5.1], [5.28, 7.67, 5.3], [3.82, 5.7, 4.04], [0.01, 2.29, 4.93], [10.15, 10.54, 7.12], [2.49, 10.38, 7.91], [3.76, 7.45, 8.68], [8.96, 5.53, 2.19], [9.02, 1.53, 9.6], [3.63, 7.01, 1.09]], "O": [[2.0, 5.24, 6.67], [8.04, 9.38, 8.28], [7.39, 9.37, 5.59], [0.61, 0.01, 10.55], [5.82, 4.12, 10.11], [0.8, 4.96, 1.61], [9.88, 7.31, 7.47], [2.23, 3.51, 4.02], [6.48, 9.33, 0.44], [7.59, 6.75, 4.64], [3.12, 2.54, 6.84], [7.93, 3.39, 0.62], [1.21, 3.33, 10.16], [7.88, 8.53, 2.85], [3.64, 2.19, 9.31], [8.54, 2.79, 3.17], [1.19, 6.79, 9.99], [6.57, 1.13, 4.36], [6.15, 6.62, 10.48], [10.29, 8.09, 5.04], [6.93, 4.42, 7.75], [8.07, 0.49, 1.9], [5.84, 2.63, 2.13], [9.77, 4.95, 6.6], [6.07, 1.42, 10.53], [6.18, 1.97, 7.71], [8.36, 2.58, 6.19], [2.96, 8.47, 3.33], [3.46, 4.22, 1.35], [0.02, 5.68, 4.27], [3.27, 4.92, 9.16], [9.06, 3.98, 8.99], [2.8, 1.87, 1.22], [9.13, 9.15, 0.02], [3.99, 1.44, 3.87], [4.54, 5.53, 6.77], [5.95, 5.55, 2.52], [9.81, 10.4, 3.79], [0.55, 2.53, 2.17]]}}, "density": {"method": "The volume that VASP's r²SCAN+rVV10 gave after the learned potential's quench.", "known_error": "It was 4% from the measured density (root mean square) in 45 oxide glasses and dense films.", "g_per_cm3": 7.11}, "thermal_conductivity": {"method": "Calculated by the harmonic theory of Allen and Feldman, in r²SCAN+rVV10 without spin, by our plane-wave PAW DFT code. That relaxed the cell's atoms again at its volume, to 0.003 eV/Å, and found its force constants by perturbation theory, at 500 eV and Γ. They were interpolated to 4×4×4 wavevectors, with the long-ranged forces of the Born charges. A mode's diffusivity sums its couplings to the others by the heat flux, and we gave that sum's delta function a Gaussian's standard deviation of 1.3 meV, which is four spacings of the lower half of the modes. The modes have Bose–Einstein statistics, and the structure is frozen at every temperature. Anharmonicity, the long free paths of sound waves, any electrons' heat and a film's interfaces are left out.", "known_error": "It usually reads low, and it failed its check on films. For about 55 bulk oxide glasses at room temperature, it gave a median 0.8 of the measured value, and 0.65 to 1.1 for eight in ten. About a quarter of those were measured as diffusivities, which we multiplied by our own heat capacities. For 19 oxide and nitride films the median was 0.8 too, but that range was 0.5 to 1.6, and it predicted the changes between one laboratory's films no better than assuming none. In–Zn and In–Ga–Zn oxides read 0.45 to 0.75, and no oxide of Hf or Zr could be checked. Other temperatures are nearly unchecked, and the cold values can be much lower still, as Si₃N₄'s was at 100 K.", "at_300_k_w_per_m_k": 0.827, "along_x_y_and_z_at_300_k_w_per_m_k": [0.793, 0.828, 0.859], "by_temperature_w_per_m_k": {"100 K": 0.356, "150 K": 0.516, "200 K": 0.648, "250 K": 0.75, "300 K": 0.827, "400 K": 0.926, "500 K": 0.984, "600 K": 1.02}}, "dielectric_response": {"method": "Perturbation theory in r²SCAN+rVV10 by our DFT code, on a shifted 2×2×2 mesh, with the ions' part from the harmonic modes at Γ. One soft mode can dominate that part in a cell.", "known_error": "These weren't themselves checked against measurements. In 356 oxide cells both constants were a median 2% above those of a method in VASP, whose static constant erred by about 25% against measured oxides. That one was 1.6 to 1.8 times too high for five of nine films with much La or Zr, and only 0.4 to 0.6 of the four highest measured constants, those of Nb₂O₅, SrTa₂O₆, LaLuO₃ and a bismuth borate.", "electronic_dielectric_constant": 4.54, "static_dielectric_constant": 18.3, "mean_born_charges_e": {"Al": 2.78, "Hf": 4.76, "N": -2.82, "O": -2.4}}, "notes_on_the_results": {"remarks": ["1 of the 6 melts showed Bragg peaks at first, and ended amorphous only when cooled again, faster."]}, "run_times": ["r²SCAN+rVV10 relaxation, perturbation theory with a field and Allen–Feldman sums in our DFT code (100 atoms): 614 s on 16 vCPUs (AMD EPYC)."]}